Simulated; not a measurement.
{"formula": "La2RhAl3", "space_group": "R-3m", "property": "optical response and colour of a metal", "method": {"name": "r²SCAN", "program": "dft", "known_error": "In our tests on 21 metals, its reflectance near 633 nm missed the measured one by 4 percentage points in the median, but by 19 to 28 in copper, TiN and AuAl₂, and in an earlier test by 38 in VN."}, "notes": ["The spectrum is that of independent particles, without local fields or spin–orbit coupling. The free electrons' damping isn't calculated, but taken as 0.1 eV. The transitions between bands are smeared by 0.1 eV, and their lifetimes, which would smooth peaks and dips, are left out.", "A reflectance is a flat surface's at normal incidence, and the colour is that of its mirror reflection in daylight. They and ε are means over polarisations. The film is free-standing and has that mean ε, and the sunlight is AM1.5G. The sphere is far smaller than the wavelength, and a value for a range is a mean over photon energy.", "r²SCAN misplaces the f levels of La, so the transitions from or to them are unreliable.", "The lowest plasmon is taken as the first energy at which ε₁ rises through zero with an ε₂ under 2, or under 5 if that zero is sharp. The strongest peak of energy loss can lie far higher. Over 8 eV ε₁ often grazes zero, so the plasmon can be many eV wide, and another zero could have counted. Its energy hasn't been tested against measurement."], "structure": {"cell": {"a": 5.629, "c": 13.7}, "sites": [["La", "6c", 0, 0, 0.3746], ["Rh", "3a", 0, 0, 0], ["Al", "9d", 0.5, 0, 0.5]], "relaxed_in": "r²SCAN", "starting_structure": "a calculated one from the Alexandria database"}, "values": {"unscreened_plasma_energy_of_free_electrons_eV": 3.52, "least_unscreened_plasma_energy_over_polarisations_eV": 3.32, "polarisation_of_plasmon_and_onset": "along c", "lowest_plasmon_eV": 13.32, "interband_onset_eV": null, "reflectance_percent": {"450 nm": 56, "550 nm": 60, "633 nm": 61, "650 nm": 62}, "permittivity_at_633_nm": {"ε1": -5.3, "ε2": 23}, "interband_ε2": {"0.5 eV": 70, "0.75 eV": 51, "1 eV": 51, "1.25 eV": 40, "1.5 eV": 36, "2 eV": 22, "3 eV": 14, "5 eV": 7.7}, "plasmonic_quality_−ε1/ε2_at_633_nm": 0.24, "colour_CIELAB": {"L*": 81, "a*": -1, "b*": 3, "C*": 3}, "sunlight_absorbed_by_an_opaque_piece_percent": 37, "daylight_through_a_10_nm_film_percent": 20, "width_of_hyperbolic_range_eV": 0.0, "absorption_of_a_small_sphere_in_water_um2_per_um3": {"400 to 700 nm": 15, "700 to 1350 nm": 3.9}, "mean_interband_ε2_from_800_to_2500_nm": 48}, "ground_state": {"method": "r²SCAN", "program": "dft", "energy_above_hull_meV_per_atom": 54, "magnetic_order": "none"}, "notes_on_the_results": {"notes": ["The free electrons' plasma energy is 3.52 eV (3.3 across c and 3.9 along c). The plasmon is given for light polarised along c, where the crystal conducts best. That polarisation's ε₁ first rises through zero at 0.77 eV, but with an ε₂ of 53 that is too damped to count as a plasmon. The lowest zero that is sharp, or has little loss, is the plasmon at 13.32 eV.", "For light polarised along c, the ε₂ of the transitions between bands is already over 1 at 0.3 eV, the lowest energy that is looked at, so no onset is given. A clear window, in which it stays under 1 just above the plasmon, is looked for only where the plasmon lies under 5 eV.", "The absorption of a small sphere of it in water has no strong, clear peak between 0.5 and 5 eV, but rises to 68 μm² per μm³ by 5 eV. The sphere's plasmon needs ε₁ near −3.5 and a small ε₂.", "From 1.00 eV to 1.10 eV, ε₁ is negative for one polarisation and positive for another, and that is the widest of several such stretches. But to count as hyperbolic it has to be larger in size than ε₂ in both, and no such range is 0.05 eV wide. Within that stretch it comes nearest at 1.02 eV, where ε is −1.4 + 52i across c and 1.5 + 49i along c.", "The remaining notes are on the crystal's structure and ground state.", "Another structure of this formula, one from Alexandria in space group P6_3/mmc, lies 26 meV per atom below the crystal."]}, "run_times": {"this_property": ["r²SCAN single point with independent-particle optics (6 atoms, 8×8×8 k-mesh, 93 bands, k·p interpolation between the k-points): 77 s on 4 vCPUs (Intel Xeon)."]}}